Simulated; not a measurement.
{"formula": "Sc3Ir4Sn", "space_group": "R-3m", "property": "magnetic moments under pressure", "method": {"name": "r²SCAN, from cells of slightly less and more volume with the shape and atoms relaxed, at 0 K", "program": "dft", "known_error": "In our tests of r²SCAN on three strongly magnetic metals, the net moment's fall with pressure was within 12% of the measured one in two of them, but three times too small in YFe₂, and in 29 crystals whose d ln m/d ln V was 1 or more, another meta-GGA found no magnetic order in half, and typically differed by a factor of two in the rest."}, "notes": ["The values leave out spin–orbit coupling."], "caution": "Some of these results are doubtful; see the notes after them.", "values": {"log_moment_slope_with_log_volume": 2.2, "hydrostatic_bulk_modulus_GPa": 187}, "structure": {"cell": {"a": 4.541, "c": 22.371}, "sites": [["Sc", "3a", 0, 0, 0], ["Sc", "6c", 0, 0, 0.2491], ["Ir", "6c", 0, 0, 0.1233], ["Ir", "6c", 0, 0, 0.3742], ["Sn", "3b", 0, 0, 0.5]], "relaxed_in": "r²SCAN", "starting_structure": "a calculated one from the Alexandria database"}, "ground_state": {"method": "r²SCAN", "program": "dft", "energy_above_hull_meV_per_atom": 51, "magnetic_order": "ferromagnetic"}, "notes_on_the_results": {"notes": ["With 2% less and more volume (steps of 0.02 in ln V), and the shape and atoms relaxed, in the same magnetic order, the pressure changes by +3.91 and −3.57 GPa, which is a bulk modulus of 187 GPa. Each 1% of volume changes a by 0.33% and c by 0.34%.", "The integral of the spin density's size, which is 0.18 μB per atom, changes by −4.22% when squeezed and by +4.56% when stretched, so d ln m/d ln V is 2.20. The net moment changes by −0.012 and +0.012 μB per formula unit.", "In this method a strain lowers the structure's energy, so it is mechanically unstable, and these results are for it with its symmetry kept.", "The remaining notes are on the crystal's structure and ground state.", "DFT often gives a metal weak moments that the real one lacks, so this one's may not be real.", "Spin–orbit coupling takes the ground state's density of states at the Fermi level from 0.39 to 0.48 per eV per atom."]}, "run_times": {"this_property": ["r²SCAN relaxation in a fixed cell, 5 runs (8 atoms, 864 k-points, spin-polarised): from 15 s (3 steps) to 52 s (4 steps) on 16 vCPUs, summing to 2.1 min."]}}